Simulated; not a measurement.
{"formula": "SrMg3Al", "space_group": "P2_1/m", "property": "plasma frequency and Fermi velocity", "method": {"name": "r²SCAN", "program": "The DFT code and BoltzTraP2 26.3.1", "known_error": "In our tests on 28 metals, its plasma frequencies missed the measured ones by 13% in the median and were mostly too high, most of all in the magnets Fe and FeSn, at 1.7 and 2.6 times the measured."}, "notes": ["BoltzTraP2 interpolated the bands from 1538 irreducible k-points. The sums over the Fermi surface are at 300 K, without spin–orbit coupling. The plasma frequency is Drude's, unscreened. All electrons are taken to have one mean free path λ, which isn't calculated. Correlations that make electrons heavier are left out."], "values": {"plasma_frequency_eV": 3.53, "rms_fermi_velocity_1e5_m_per_s": 5.19, "resistivity_times_mean_free_path_1e-16_ohm_m2": 22.4, "lowest_plasma_frequency_eV": 2.94, "highest_plasma_frequency_eV": 4.26, "resistivity_times_mean_free_path_along_best_axis_1e-16_ohm_m2": 17.1, "resistivity_times_mean_free_path_along_worst_axis_1e-16_ohm_m2": 28.3}, "structure": {"cell": {"a": 7.696, "b": 4.613, "c": 8.022, "beta": 106.47}, "sites": [["Sr", "2e", 0.1956, 0.25, 0.1772], ["Mg", "2e", 0.0888, 0.25, 0.6394], ["Mg", "2e", 0.6581, 0.25, 0.476], ["Mg", "2e", 0.6599, 0.25, 0.1067], ["Al", "2e", 0.4727, 0.25, 0.742]], "relaxed_in": "r²SCAN", "starting_structure": "a calculated one from the Alexandria database"}, "ground_state": {"method": "r²SCAN", "program": "dft", "energy_above_hull_meV_per_atom": 49, "magnetic_order": "none"}, "notes_on_the_results": {"notes": ["The plasma frequency is 4.26 eV along b, 3.25 normal to the ab plane and 2.94 along a, with a root mean square of 3.53. On their own k-mesh, these sums have 0.48 states per eV and atom at the Fermi level.", "The resistivity times λ is 17.1 × 10⁻¹⁶ Ω m² along b, 24.8 at 6° from the normal to the ab plane and 28.3 at 6° from a, with a harmonic mean of 22.4."]}, "run_times": {"this_property": ["r²SCAN single point with band energies, 7 runs (10 atoms, 180 k-points): from 9 s (bands at 216 k-points) to 24 s (bands at 1,538 k-points) on 16 vCPUs (AMD EPYC), summing to 97 s.", "BoltzTraP2, band interpolation and Boltzmann transport, 4 runs (10 atoms, 7 bands): from 6 s (84 irreducible k-points) to 19 s (1,538 irreducible k-points) on 4 vCPUs (AMD EPYC), summing to 39 s.", "Together these used 28 vCPU-minutes."]}}